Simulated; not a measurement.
{"formula": "Hg2GeSiP4", "space_group": "I-4", "property": "band gap under pressure", "method": {"name": "r²SCAN, from cells of slightly less and more volume with the shape and atoms relaxed, at 0 K", "program": "dft", "known_error": "In our tests of r²SCAN on nine mostly stiff crystals without moments, the gap's dE/d ln V was on average 1.0 eV from the measured one and its dE/dP 7 meV per GPa, though a soft crystal's error per GPa can be many times that."}, "notes": ["The slopes leave out spin–orbit coupling, which can change them."], "caution": "The crystal's structure or ground state is in some doubt; see the notes after the results.", "structure": {"cell": {"a": 5.691, "c": 10.748}, "sites": [["Hg", "2a", 0, 0, 0], ["Hg", "2c", 0, 0.5, 0.25], ["Ge", "2b", 0, 0, 0.5], ["Si", "2d", 0, 0.5, 0.75], ["P", "8g", 0.2124, 0.2562, 0.628]], "relaxed_in": "r²SCAN", "starting_structure": "a calculated one from the Open Quantum Materials Database"}, "values": {"gap_slope_with_pressure_meV_per_GPa": 87.5, "gap_slope_with_log_volume_eV": -6.98, "least_direct_gap_slope_with_log_volume_eV": -7.13, "hydrostatic_bulk_modulus_GPa": 79.7}, "ground_state": {"method": "r²SCAN", "program": "dft", "energy_above_hull_meV_per_atom": 4, "band_gap_eV": 0.99, "band_gap_with_spin_orbit_eV": 0.99, "magnetic_order": "none"}, "notes_on_the_results": {"notes": ["With 2% less and more volume (steps of 0.02 in ln V), and the shape and atoms relaxed, the pressure changes by +1.67 and −1.52 GPa, which is a bulk modulus of 79.7 GPa. Each 1% of volume changes a by 0.33% and c by 0.34%.", "The r²SCAN gap changes by +135 meV when squeezed and by −144 meV when stretched, so dE/d ln V is −6.98 eV and dE/dP is 87.5 meV per GPa.", "The least direct gap changes by +141 meV when squeezed and by −144 meV when stretched, so its dE/d ln V is −7.13 eV and its dE/dP is 89.4 meV per GPa.", "The remaining notes are on the crystal's structure and ground state.", "Without spin–orbit coupling, a narrow gap in r²SCAN of a compound of Sb, Te, Hg or Tl can be too wide as well as too narrow."]}, "run_times": {"this_property": ["r²SCAN relaxation in a fixed cell, 5 runs (8 atoms, 245 k-points): from 5 s (1 step) to 10 s (3 steps) on 16 vCPUs (AMD EPYC), summing to 37 s.", "r²SCAN single point with band energies, 3 runs (8 atoms, bands at 44 k-points): from 11 s (4×4×4 k-mesh) to 14 s (128 k-points) on 4 vCPUs (AMD EPYC), summing to 38 s.", "Together these used 12 vCPU-minutes."]}}